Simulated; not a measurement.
{"series": "A radical breaks one of a surface atom's bonds (the etchant: H; the surface: Si₀.₅Ge₀.₅(100)-(2×1), with one Cl on each dimer atom; the site: 1; the atom's end groups: Cl; the atom's bonds to the solid: 3; the atom that the radical attacks: the reacting one; the kind of bond: one to the solid)", "what_changes": "the bond", "about": "These values are gathered from the members' own records, and the series may have further members that aren't given here. A pair of members is compared in the methods that have both. The methods disagree on it if two put it in opposite orders, each by more than any stated margin, and it's otherwise too close to tell if one is within that margin. Signs are counted likewise. A percentage is null where the mean size is within the margin. Agreement between methods doesn't show that they're right.", "quantities": [{"quantity": "the reaction energy, in eV", "methods_and_checks": [{"for": ["to *Ge (a back bond)"], "about": "Plane-wave PAW DFT on slabs in the DFT code, with no zero-point terms. A learned potential proposed the structures, r²SCAN+rVV10 converged them, and any other method is a single point on those. For five abstractions of H from silanes and germane by H or Br atoms in the gas, whose measured activation energies are 0.03 to 0.22 eV, r²SCAN+rVV10 and HSE06-D3(BJ) gave no barrier, and CCSD(T) on r²SCAN+rVV10's paths was 67% too low, so all missed our mark. The highest step of one atom's removal didn't predict the measured activation energies of eight whole etches of Si and SiO₂, and missed our mark. Three of those, all by halogens or their atoms, had a stage for which no path to a stable product was found, and the other five were off by 0.8 eV on average (about 80%). RPBE has no dispersion term, so can put a state that dispersion binds, as it does a large adsorbed molecule, far too high. The methods' agreement is therefore also counted without it."}, {"for": ["to *GeCl (a dimer bond)"], "about": "Plane-wave PAW DFT on slabs in the DFT code, with no zero-point terms. A learned potential proposed the structures, r²SCAN+rVV10 converged them, and any other method is a single point on those. For five abstractions of H from silanes and germane by H or Br atoms in the gas, whose measured activation energies are 0.03 to 0.22 eV, r²SCAN+rVV10 and HSE06-D3(BJ) gave no barrier, and CCSD(T) on r²SCAN+rVV10's paths was 67% too low, so all missed our mark. The highest step of one atom's removal didn't predict the measured activation energies of eight whole etches of Si and SiO₂, and missed our mark. Three of those, all by halogens or their atoms, had a stage for which no path to a stable product was found, and the other five were off by 0.8 eV on average (about 80%). RPBE has no dispersion term, so can put a state that dispersion binds, as it does a large adsorbed molecule, far too high. The methods' agreement is therefore also counted without it. A value “on a cluster” is a hybrid's on the slab, corrected to the named method on a cluster that is cut from it, and so isn't independent of that hybrid's."}], "members": [{"member": "to *Ge (a back bond)", "note": "Its own record lists a doubt. A search for the etchant's first reaction there has a record of its own. It's to the lowest product found. The first search's product gives -0.73 eV in r²SCAN+rVV10.", "r²SCAN+rVV10": -1.09, "HSE06-D3(BJ)": -0.98, "rev-vdW-DF2": -1.24, "RPBE": -0.86}, {"member": "to *GeCl (a dimer bond)", "note": "Its own record lists a doubt. It's to the lowest product found. The path's own is -1.37 eV in r²SCAN+rVV10.", "r²SCAN+rVV10": -1.52, "HSE06-D3(BJ)": -1.44, "rev-vdW-DF2": -1.63, "RPBE": -1.27, "ωB97M-V on a cluster": -1.57}], "agreement": {"margin": 0.03, "all methods but RPBE and ωB97M-V on a cluster": {"on_each_member's_sign": {"agree": 2, "disagree": 0}, "on_each_pair's_order": {"agree": 1, "disagree": 0}}, "all methods": {"on_each_member's_sign": {"agree": 2, "disagree": 0}, "on_each_pair's_order": {"agree": 1, "disagree": 0}}, "HSE06-D3(BJ) against r²SCAN+rVV10": {"on_each_member's_sign": {"agree": 2, "disagree": 0}, "on_each_pair's_order": {"agree": 1, "disagree": 0}, "mean_difference": 0.095, "mean_absolute_difference_as_percent_of_the_mean_size": 7.3, "mean_absolute_difference_in_changes_between_members_as_percent_of_their_mean_size": 7.0}, "rev-vdW-DF2 against r²SCAN+rVV10": {"on_each_member's_sign": {"agree": 2, "disagree": 0}, "on_each_pair's_order": {"agree": 1, "disagree": 0}, "mean_difference": -0.13, "mean_absolute_difference_as_percent_of_the_mean_size": 10.0, "mean_absolute_difference_in_changes_between_members_as_percent_of_their_mean_size": 9.3}, "RPBE against r²SCAN+rVV10": {"on_each_member's_sign": {"agree": 2, "disagree": 0}, "on_each_pair's_order": {"agree": 1, "disagree": 0}, "mean_difference": 0.24, "mean_absolute_difference_as_percent_of_the_mean_size": 18.4, "mean_absolute_difference_in_changes_between_members_as_percent_of_their_mean_size": 4.7}}}]}